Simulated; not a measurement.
{"material": "amorphous Sn₀.₆Sr₀.₄O₁.₆ on 4H-SiC", "family": "amorphous insulators on GaN and silicon carbide", "design": {"channel": "4H-SiC", "host": "Sn", "guest": "Sr", "share": 0.4, "nitrogen": 0}, "what": "one cell of amorphous Sn₀.₆Sr₀.₄O₁.₆", "formula": "Sn24Sr16O64", "method": "Quenched from the melt with the learned potential PET-MAD, which also gave the vibrations, and relaxed with its cell in r²SCAN (our DFT code). The gap with vibrations is from one snapshot, so its difference from the gap at rest is noisy. A gap is at Γ. It passes over one filled level for every 20 anions, and up to as many empty ones that are spread over fewer than ten atoms. The optical permittivity is from r²SCAN in VASP.", "check_against_measurements": {"summary": "Barriers for holes were compared with 18 photoemission values from three groups, mostly of simple oxides on GaN. A change of insulator within one group's values was 0.63 eV off, against 1.03 eV for predicting no change, but among the metal oxides alone it was hardly better than predicting no change. Barriers for electrons failed the same check (1.6 eV off, no better than no change), and oxynitrides, the interface's own dipole and the other properties are unchecked.", "properties": {"barrier for holes": {"bar": "missed, with an error in a change of 0.63 eV, where 0.5 was allowed and predicting no change gives 1.03", "least_change_taken_as_resolved": "0.65 eV"}}, "failed": {"barrier for electrons": "an error in a change of 1.63 eV, against a bar of 0.50 and 1.60 for predicting no change"}}, "known_limit": "Against 12 measured cases on GaN and SiC, ten of this method's conduction edges were within about 0.8 eV, as often high as low. MgO's was about 3 eV too low, and that of an oxide of Al and Ti 1.5 eV too high. So a change in the barrier for electrons between insulators was no better than predicting none.", "caveats": ["By our own rule, a cell is partly crystallised if its cations' strongest Bragg peak is over half a perfect crystal's. Glassy ones have 0.15 to 0.4 of it, and some lie between.", "The hybrid's gaps of these glasses can miss those of real films by about 2 eV either way. Silica's is 9.9 eV against a measured 8.9 (Afanas'ev and Stesmans, 2000), and MgO's barriers on GaN are 2.3 eV for holes and 0.1 for electrons, against a measured 1.2 and 2.8 (Supardan and colleagues, 2019)."], "quench_ps": 14.1, "partly_crystallised": false, "density_g_cm3": 5.124, "optical_permittivity_zz": 3.404, "gap_ev": {"r2scan": 2.273, "hse06": 3.272, "dielectric_dependent_pbe0": 4.404, "dielectric_dependent_pbe0_with_vibrations": 4.245}, "cations": {"Sn": {"anions_around": 5.292, "median_bond_angstrom": 2.041}, "Sr": {"anions_around": 6.375, "median_bond_angstrom": 2.563}}, "largest_force_left_ev_angstrom": 0.027, "structure_from_learned_potential": {"lattice_angstrom": [[11.982, 0.0, 0.0], [0.0, 11.982, 0.0], [0.0, 0.0, 11.982]], "sites_fractional": [["O", 0.3195, 0.9047, 0.3602], ["O", 0.7755, 0.0855, 0.4109], ["O", 0.3552, 0.2833, 0.2106], ["O", 0.9262, 0.1814, 0.613], ["O", 0.0655, 0.397, 0.5575], ["O", 0.5361, 0.9574, 0.9323], ["Sr", 0.6677, 0.4078, 0.3412], ["Sr", 0.776, 0.4734, 0.6235], ["Sn", 0.6669, 0.7234, 0.5141], ["O", 0.9013, 0.0823, 0.1857], ["Sn", 0.2041, 0.9104, 0.9776], ["O", 0.653, 0.2996, 0.5301], ["O", 0.7275, 0.8551, 0.8523], ["Sr", 0.5478, 0.371, 0.9294], ["Sr", 0.8907, 0.8311, 0.9729], ["O", 0.2334, 0.2152, 0.4618], ["Sn", 0.8708, 0.632, 0.3348], ["Sr", 0.2835, 0.7859, 0.7328], ["O", 0.4332, 0.1838, 0.972], ["O", 0.6051, 0.5758, 0.4635], ["Sn", 0.2016, 0.2487, 0.2967], ["Sn", 0.6984, 0.5822, 0.0652], ["Sn", 0.5411, 0.0757, 0.0435], ["O", 0.4745, 0.0247, 0.1907], ["O", 0.2684, 0.5333, 0.5278], ["O", 0.8501, 0.5053, 0.4396], ["Sn", 0.3148, 0.9825, 0.211], ["O", 0.1824, 0.4083, 0.3596], ["O", 0.5595, 0.8255, 0.4216], ["O", 0.5033, 0.7823, 0.8055], ["Sn", 0.4038, 0.4455, 0.1726], ["O", 0.2834, 0.8446, 0.1161], ["O", 0.247, 0.314, 0.6889], ["O", 0.7677, 0.2695, 0.2259], ["Sr", 0.9957, 0.3997, 0.1132], ["O", 0.2008, 0.0793, 0.2865], ["Sn", 0.5966, 0.7981, 0.9476], ["O", 0.3574, 0.3951, 0.0181], ["O", 0.689, 0.0287, 0.1178], ["Sn", 0.9927, 0.4067, 0.4113], ["O", 0.6692, 0.6375, 0.6838], ["O", 0.8293, 0.4945, 0.0147], ["O", 0.6239, 0.6142, 0.9125], ["Sr", 0.5671, 0.9704, 0.7175], ["Sn", 0.9175, 0.0231, 0.6812], ["Sn", 0.403, 0.8212, 0.4788], ["Sn", 0.5147, 0.6187, 0.7692], ["O", 0.0492, 0.9248, 0.02], ["O", 0.7168, 0.7514, 0.0698], ["O", 0.9644, 0.0962, 0.8207], ["Sr", 0.0539, 0.2801, 0.7374], ["O", 0.3195, 0.5923, 0.1579], ["Sn", 0.4318, 0.5467, 0.4886], ["Sr", 0.6881, 0.9409, 0.3005], ["O", 0.2591, 0.0596, 0.0636], ["O", 0.2455, 0.9602, 0.8279], ["O", 0.3792, 0.6814, 0.3933], ["O", 0.8537, 0.2963, 0.4374], ["O", 0.9971, 0.5237, 0.2802], ["O", 0.7484, 0.5722, 0.2284], ["O", 0.9863, 0.9646, 0.5351], ["O", 0.4916, 0.7453, 0.0702], ["Sn", 0.5314, 0.3223, 0.6536], ["Sn", 0.2903, 0.2362, 0.0451], ["O", 0.1501, 0.2687, 0.1339], ["O", 0.8946, 0.4029, 0.7674], ["O", 0.1976, 0.2419, 0.9059], ["Sr", 0.3215, 0.1382, 0.7831], ["O", 0.1552, 0.7909, 0.5682], ["Sn", 0.789, 0.7587, 0.7295], ["Sr", 0.7915, 0.225, 0.8283], ["O", 0.4475, 0.6725, 0.6102], ["Sr", 0.1922, 0.0088, 0.4829], ["O", 0.6982, 0.8495, 0.6137], ["O", 0.5678, 0.4797, 0.113], ["O", 0.7483, 0.0744, 0.6739], ["O", 0.4312, 0.3802, 0.5289], ["Sr", 0.184, 0.6256, 0.3559], ["O", 0.0696, 0.4793, 0.9324], ["O", 0.93, 0.8591, 0.7211], ["Sn", 0.7723, 0.1853, 0.5461], ["O", 0.8624, 0.6905, 0.5879], ["Sr", 0.5372, 0.6769, 0.2616], ["O", 0.7572, 0.7517, 0.3715], ["O", 0.375, 0.9236, 0.6011], ["O", 0.9985, 0.728, 0.3914], ["O", 0.3791, 0.608, 0.8817], ["O", 0.4663, 0.4847, 0.3211], ["Sn", 0.9929, 0.7949, 0.5501], ["Sn", 0.9226, 0.5168, 0.8782], ["Sr", 0.258, 0.4491, 0.8466], ["Sn", 0.2389, 0.3684, 0.5326], ["O", 0.6628, 0.3539, 0.7523], ["Sn", 0.7796, 0.1688, 0.0944], ["O", 0.4655, 0.4574, 0.7483], ["O", 0.2142, 0.7467, 0.9323], ["O", 0.8822, 0.6706, 0.8435], ["O", 0.8924, 0.2484, 0.0057], ["Sr", 0.048, 0.122, 0.014], ["Sn", 0.8802, 0.1797, 0.3172], ["O", 0.4981, 0.1712, 0.7028], ["Sn", 0.3411, 0.6916, 0.0244], ["O", 0.6534, 0.2009, 0.9873], ["O", 0.0219, 0.2687, 0.3103]]}, "structure_after_r2scan": {"lattice_angstrom": [[11.874, -0.054, -0.027], [-0.054, 11.998, 0.392], [-0.027, 0.392, 12.012]], "sites_fractional": [["O", 0.2959, 0.8933, 0.3604], ["O", 0.7761, 0.0911, 0.4251], ["O", 0.3601, 0.2842, 0.2138], ["O", 0.9417, 0.1743, 0.5994], ["O", 0.0703, 0.3938, 0.5527], ["O", 0.5331, 0.9562, 0.9304], ["Sr", 0.6686, 0.4078, 0.3411], ["Sr", 0.7769, 0.4807, 0.6256], ["Sn", 0.6464, 0.7241, 0.5188], ["O", 0.8959, 0.0789, 0.2053], ["Sn", 0.1952, 0.9089, 0.984], ["O", 0.6595, 0.3056, 0.5392], ["O", 0.715, 0.8507, 0.8401], ["Sr", 0.5544, 0.3711, 0.9336], ["Sr", 0.8838, 0.8377, 0.9636], ["O", 0.2382, 0.2179, 0.4628], ["Sn", 0.8688, 0.6365, 0.3342], ["Sr", 0.2809, 0.7942, 0.7404], ["O", 0.4342, 0.1834, 0.9786], ["O", 0.6081, 0.5712, 0.4656], ["Sn", 0.2047, 0.2528, 0.2976], ["Sn", 0.6989, 0.5784, 0.0611], ["Sn", 0.5409, 0.0655, 0.0445], ["O", 0.4686, 0.0124, 0.1901], ["O", 0.272, 0.5325, 0.5161], ["O", 0.8607, 0.5112, 0.4473], ["Sn", 0.3056, 0.9775, 0.2119], ["O", 0.1847, 0.4119, 0.3516], ["O", 0.5507, 0.831, 0.419], ["O", 0.4961, 0.7834, 0.7943], ["Sn", 0.4078, 0.4452, 0.1695], ["O", 0.2754, 0.8396, 0.1223], ["O", 0.252, 0.3125, 0.6883], ["O", 0.7619, 0.266, 0.227], ["Sr", 0.996, 0.4009, 0.1153], ["O", 0.2093, 0.0853, 0.2912], ["Sn", 0.5873, 0.794, 0.9386], ["O", 0.363, 0.3974, 0.0154], ["O", 0.6884, 0.0187, 0.1247], ["Sn", 0.9962, 0.4105, 0.4074], ["O", 0.6706, 0.6421, 0.6826], ["O", 0.8209, 0.4823, 0.0123], ["O", 0.6111, 0.6091, 0.9115], ["Sr", 0.5697, 0.9712, 0.7047], ["Sn", 0.9254, 0.0227, 0.6873], ["Sn", 0.3906, 0.8129, 0.4766], ["Sn", 0.5105, 0.6198, 0.766], ["O", 0.0411, 0.9262, 0.0291], ["O", 0.7059, 0.7461, 0.0628], ["O", 0.9673, 0.1026, 0.8217], ["Sr", 0.0554, 0.2788, 0.7335], ["O", 0.3028, 0.5778, 0.1488], ["Sn", 0.4352, 0.545, 0.4759], ["Sr", 0.6996, 0.9463, 0.3197], ["O", 0.252, 0.0597, 0.0648], ["O", 0.241, 0.9619, 0.8332], ["O", 0.3843, 0.683, 0.3797], ["O", 0.8522, 0.3043, 0.4314], ["O", 0.9937, 0.5312, 0.2744], ["O", 0.7496, 0.5773, 0.2266], ["O", 0.9974, 0.955, 0.5481], ["O", 0.4792, 0.7351, 0.0601], ["Sn", 0.5333, 0.3241, 0.6573], ["Sn", 0.2926, 0.2388, 0.0486], ["O", 0.1526, 0.272, 0.1344], ["O", 0.8986, 0.4022, 0.7696], ["O", 0.199, 0.2477, 0.9088], ["Sr", 0.3255, 0.1402, 0.7979], ["O", 0.1731, 0.7862, 0.5629], ["Sn", 0.7952, 0.7634, 0.7253], ["Sr", 0.7907, 0.2209, 0.835], ["O", 0.4588, 0.6758, 0.5945], ["Sr", 0.2026, 0.0137, 0.4896], ["O", 0.7085, 0.8509, 0.5989], ["O", 0.5734, 0.4707, 0.115], ["O", 0.7558, 0.0786, 0.6813], ["O", 0.4354, 0.3793, 0.5277], ["Sr", 0.1903, 0.6298, 0.328], ["O", 0.0686, 0.4845, 0.9347], ["O", 0.9255, 0.8693, 0.756], ["Sn", 0.7793, 0.1917, 0.5512], ["O", 0.8926, 0.6909, 0.609], ["Sr", 0.552, 0.6913, 0.2547], ["O", 0.7511, 0.7471, 0.3773], ["O", 0.378, 0.9205, 0.5913], ["O", 0.001, 0.7323, 0.383], ["O", 0.3625, 0.616, 0.8678], ["O", 0.47, 0.4908, 0.3137], ["Sn", 0.0107, 0.7886, 0.5379], ["Sn", 0.9195, 0.5144, 0.8773], ["Sr", 0.2546, 0.447, 0.8405], ["Sn", 0.243, 0.3675, 0.5294], ["O", 0.6622, 0.3553, 0.7576], ["Sn", 0.777, 0.1636, 0.1038], ["O", 0.4644, 0.4597, 0.7468], ["O", 0.1979, 0.7483, 0.9377], ["O", 0.8672, 0.6667, 0.8539], ["O", 0.8912, 0.2452, 0.0124], ["Sr", 0.0482, 0.1245, 0.0184], ["Sn", 0.8806, 0.1839, 0.3237], ["O", 0.4989, 0.1696, 0.7038], ["Sn", 0.3287, 0.6831, 0.0167], ["O", 0.6534, 0.195, 0.991], ["O", 0.0237, 0.2726, 0.3113]]}, "run_times": ["r²SCAN and HSE06 on the channel's crystal in our DFT code (8 atoms): 8 s on 16 vCPUs (Intel Xeon).", "melt, quench and vibrations of the glass with PET-MAD, 6 runs (104 atoms): 1,438 to 1,972 s each on 4 vCPUs (AMD EPYC).", "r²SCAN relaxation of the glass in our DFT code, 6 runs (104 atoms): 246 to 661 s each on 16 vCPUs (Intel Xeon).", "levels of the glass in our DFT code, once with HSE06 and twice with dielectric-dependent PBE0, 6 runs (104 atoms): 489 to 994 s each on 16 vCPUs (Intel Xeon).", "melt and quench of the insulator on the channel with PET-MAD, 10 runs (279 atoms): 1,018 to 1,504 s each on 16 vCPUs (AMD EPYC).", "r²SCAN relaxation of the stack in our DFT code, 10 runs (375 atoms): 306 to 969 s each on 16 vCPUs (Intel Xeon)."]}